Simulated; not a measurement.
{"formula": "YBiO4", "space_group": "C2/c", "property": "pair of antisites", "of": {"defect": "Bi and Y on each other's sites", "charge": 0}, "method": {"name": "r²SCAN supercell, relaxed in a fixed cell", "program": "dft", "known_error": "It wasn't checked against measurement; in our tests larger cells changed it by up to 0.52 eV, and may change it by more where the two atoms aren't neighbours or leave their sites."}, "notes": ["Two nearby atoms of unlike elements, from among Bi and Y, were exchanged in a supercell of 60 atoms that repeats every 10.0 Å, and all atoms were relaxed in the fixed cell.", "Only the neutral defect was calculated, though in a crystal with a gap a charged one may cost less.", "The values leave out spin–orbit coupling.", "The remaining notes are on the crystal's structure and ground state.", "The gap in r²SCAN is typically 20 to 30% too narrow, by our tests."], "structure": {"cell": {"a": 7.217, "b": 11.112, "c": 5.237, "beta": 131.08}, "sites": [["Y", "4e", 0, 0.1353, 0.25], ["Bi", "4e", 0, 0.6034, 0.25], ["O", "8f", 0.1755, 0.2822, 0.6691], ["O", "8f", 0.2466, 0.4721, 0.2342]], "relaxed_in": "r²SCAN", "starting_structure": "a calculated one from the Open Quantum Materials Database"}, "values": {"energy_to_exchange_two_nearby_atoms_eV": 1.32}, "ground_state": {"method": "r²SCAN", "program": "dft", "energy_above_hull_meV_per_atom": 0, "magnetic_order": "none"}, "notes_on_the_results": {"notes": ["The cheapest pair is Bi–Y (3.63 Å), whose exchange takes 1.32 eV.", "The mean distance to the atoms that were nearest to each site goes from 2.06 to 2.22 Å with Y on Bi's site (4 O) and from 2.38 to 2.31 Å with Bi on Y's site (8 O, which end at 2.02 to 2.80 Å). Those atoms are each site's nearest before the swap, and needn't be so afterwards. The distances that shorten by 0.4 Å or more, to under 3.6 Å, are 1 Bi–O from 3.05 to 2.45 Å and 2 O–O from 3.81 to 3.37 Å.", "The crystal's gap in r²SCAN is 1.23 eV, and the swap leaves no level deep in it, and no free electrons or holes.", "A learned potential (PET-OMat) gave DFT its first guesses, and found no other low minimum by pushing the atoms around this pair, leaving aside any in which it goes back. Also relaxed: Bi–Y (3.91 Å), 0.10 eV higher; Bi–Y (3.97 Å), 0.31 eV higher; Bi–Y (3.81 Å), 0.35 eV higher."]}, "run_times": {"this_property": ["The learned potential PET-OMat, relaxations of a supercell with an antisite pair (60 atoms, 4 defect positions): 56 s on 16 vCPUs (AMD EPYC).", "r²SCAN relaxation in a fixed cell, 5 runs (60 atoms, 2×2×2 k-mesh): from 13 s to 24 s (both of those: 5 steps) on 16 vCPUs, summing to 96 s.", "r²SCAN single point, 10 runs (60 atoms): from 14 s (2×2×2 k-mesh, spin-polarised) to 44 s (24 k-points) on 16 vCPUs, summing to 4.0 min.", "r²SCAN single point, 2 runs (12 atoms): 12 s (40 k-points) and 18 s (120 k-points) on 4 vCPUs (Intel Xeon).", "Together these used 1.8 vCPU-hours.", "Its runs, timed or not, include those on the perfect crystal."]}}